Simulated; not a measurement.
{"series": "added HCl, on bare α-Al₂O₃(1-102)", "what_changes": "the coverage", "about": "These values are gathered from the members' own records, and the series may have further members that aren't given here. A pair of members is compared in the methods that have both. The methods disagree on it if two put it in opposite orders, each by more than any stated margin, and it's otherwise too close to tell if one is within that margin. Signs are counted likewise. A percentage is null where the mean size is within the margin. Agreement between methods doesn't show that they're right.", "quantities": [{"quantity": "the mean energy of HCl(g) → HCl(surface, split or whole), in eV", "methods_and_checks": ["r²SCAN+rVV10, on the lowest structures that a search on learned potentials and DFT's relaxations found. A mean or a change counts from the starting surface. RPBE, rev-vdW-DF2 and HSE06 are single points on the r²SCAN+rVV10 structures and lattice, and of those only rev-vdW-DF2 has dispersion. The cell keeps the untreated lattice, so a modified layer can be strained. Energies have no zero-point, thermal or spin–orbit terms, and none is a barrier. These values haven't been checked against measurements."], "members": [{"member": "0.8 per nm², or 1/5 for each (1×1) cell of the unreconstructed face", "note": "The added atoms lie on the surface, and break none of its back bonds. Still whole: 0 of the 1 HCl.", "r²SCAN+rVV10": -2.04, "RPBE": -1.44, "rev-vdW-DF2": -1.86, "HSE06": -1.76}, {"member": "1.6 per nm², or 2/5 for each (1×1) cell of the unreconstructed face", "note": "The added atoms lie on the surface, and break none of its back bonds. Still whole: 0 of the 2 HCl.", "r²SCAN+rVV10": -2.06, "RPBE": -1.44, "rev-vdW-DF2": -1.88, "HSE06": -1.78}, {"member": "4.1 per nm², or 1 for each (1×1) cell of the unreconstructed face", "note": "The added atoms lie on the surface, and break none of its back bonds. Still whole: 0 of the 5 HCl.", "r²SCAN+rVV10": -2.04, "RPBE": -1.38, "rev-vdW-DF2": -1.86, "HSE06": -1.74}, {"member": "6.6 per nm², or 8/5 for each (1×1) cell of the unreconstructed face", "note": "Back bonds broken in the cell: 4. Added atoms that lie beneath a neighbour, other than H on N, O or a halogen: 0. Atoms other than H, N, O, S and halogens that lie over 1.2 Å from the starting places that they best match: 1 Al (up to 2.6 Å; 1 lifted by over 1.5 Å, and at most 1.9). Still whole: 0 of the 8 HCl. A structure with no broken back bond, and no added atom beneath a neighbour, is within 0.01 eV for each added atom, which is too near to rank.", "r²SCAN+rVV10": -1.78, "RPBE": -1.1, "rev-vdW-DF2": -1.61, "HSE06": -1.47}, {"member": "8.2 per nm², or 2 for each (1×1) cell of the unreconstructed face", "note": "Back bonds broken in the cell: 4. Added atoms that lie beneath a neighbour, other than H on N, O or a halogen: 0. Atoms other than H, N, O, S and halogens that lie over 1.2 Å from the starting places that they best match: 1 Al (up to 2.8 Å; 1 lifted by over 1.5 Å, and at most 2.3). Still whole: 0 of the 10 HCl.", "r²SCAN+rVV10": -1.57, "RPBE": -0.82, "rev-vdW-DF2": -1.39, "HSE06": -1.24}, {"member": "12.3 per nm², or 3 for each (1×1) cell of the unreconstructed face", "note": "Back bonds broken in the cell: 4. Added atoms that lie beneath a neighbour, other than H on N, O or a halogen: 0. Atoms other than H, N, O, S and halogens that lie over 1.2 Å from the starting places that they best match: 1 Al (up to 2.8 Å; 1 lifted by over 1.5 Å, and at most 2.3). Still whole: 5 of the 15 HCl.", "r²SCAN+rVV10": -1.13, "RPBE": -0.53, "rev-vdW-DF2": -1.01, "HSE06": -0.85}], "agreement": {"margin": 0.03, "all methods": {"on_each_member's_sign": {"agree": 6, "disagree": 0}, "on_each_pair's_order": {"agree": 12, "disagree": 0, "too_close_to_tell": 3}}, "RPBE against r²SCAN+rVV10": {"on_each_member's_sign": {"agree": 6, "disagree": 0}, "on_each_pair's_order": {"agree": 12, "disagree": 0, "too_close_to_tell": 3}, "mean_difference": 0.652, "mean_absolute_difference_as_percent_of_the_mean_size": 36.8, "mean_absolute_difference_in_changes_between_members_as_percent_of_their_mean_size": 16.3}, "rev-vdW-DF2 against r²SCAN+rVV10": {"on_each_member's_sign": {"agree": 6, "disagree": 0}, "on_each_pair's_order": {"agree": 12, "disagree": 0, "too_close_to_tell": 3}, "mean_difference": 0.168, "mean_absolute_difference_as_percent_of_the_mean_size": 9.5, "mean_absolute_difference_in_changes_between_members_as_percent_of_their_mean_size": 5.2}, "HSE06 against r²SCAN+rVV10": {"on_each_member's_sign": {"agree": 6, "disagree": 0}, "on_each_pair's_order": {"agree": 12, "disagree": 0, "too_close_to_tell": 3}, "mean_difference": 0.297, "mean_absolute_difference_as_percent_of_the_mean_size": 16.8, "mean_absolute_difference_in_changes_between_members_as_percent_of_their_mean_size": 5.7}}}, {"quantity": "the rise of the vacuum level over the slab's inside, in eV", "methods_and_checks": [{"for": ["0.8 per nm², or 1/5 for each (1×1) cell of the unreconstructed face", "1.6 per nm², or 2/5 for each (1×1) cell of the unreconstructed face", "4.1 per nm², or 1 for each (1×1) cell of the unreconstructed face"], "about": "r²SCAN+rVV10, on the lowest structures that a search on learned potentials and DFT's relaxations found. A mean or a change counts from the starting surface. RPBE, rev-vdW-DF2 and HSE06 are single points on the r²SCAN+rVV10 structures and lattice, and of those only rev-vdW-DF2 has dispersion. The cell keeps the untreated lattice, so a modified layer can be strained. Energies have no zero-point, thermal or spin–orbit terms, and none is a barrier. These values haven't been checked against measurements."}, {"for": ["6.6 per nm², or 8/5 for each (1×1) cell of the unreconstructed face", "8.2 per nm², or 2 for each (1×1) cell of the unreconstructed face", "12.3 per nm², or 3 for each (1×1) cell of the unreconstructed face"], "about": "r²SCAN+rVV10, on the lowest structures that a search on learned potentials and DFT's relaxations found. A mean or a change counts from the starting surface. RPBE, rev-vdW-DF2 and HSE06 are single points on the r²SCAN+rVV10 structures and lattice, and of those only rev-vdW-DF2 has dispersion. The cell keeps the untreated lattice, so a modified layer can be strained. Energies have no zero-point, thermal or spin–orbit terms, and none is a barrier. These values haven't been checked against measurements. A rebuilt layer's shift of levels depends on the structure that its search ended in, which all the methods share. In 76 such layers a second search moved it by a mean 22% (0.24 eV) in r²SCAN+rVV10, and by up to 2 eV, with a change of sign. It moved 78 plain overlayers' shifts by a mean 4%, and seven of those by 0.05 to 0.5 eV."}], "members": [{"member": "0.8 per nm², or 1/5 for each (1×1) cell of the unreconstructed face", "r²SCAN+rVV10": 0.48, "RPBE": 0.48, "rev-vdW-DF2": 0.45, "HSE06": 0.5}, {"member": "1.6 per nm², or 2/5 for each (1×1) cell of the unreconstructed face", "r²SCAN+rVV10": 0.9, "RPBE": 0.89, "rev-vdW-DF2": 0.84, "HSE06": 0.93}, {"member": "4.1 per nm², or 1 for each (1×1) cell of the unreconstructed face", "r²SCAN+rVV10": 1.82, "RPBE": 1.81, "rev-vdW-DF2": 1.7, "HSE06": 1.9}, {"member": "6.6 per nm², or 8/5 for each (1×1) cell of the unreconstructed face", "r²SCAN+rVV10": 2.05, "RPBE": 2.04, "rev-vdW-DF2": 1.89, "HSE06": 2.14}, {"member": "8.2 per nm², or 2 for each (1×1) cell of the unreconstructed face", "r²SCAN+rVV10": 2.44, "RPBE": 2.42, "rev-vdW-DF2": 2.25, "HSE06": 2.52}, {"member": "12.3 per nm², or 3 for each (1×1) cell of the unreconstructed face", "r²SCAN+rVV10": 2.68, "RPBE": 2.67, "rev-vdW-DF2": 2.48, "HSE06": 2.77}], "agreement": {"margin": 0.03, "all methods": {"on_each_member's_sign": {"agree": 6, "disagree": 0}, "on_each_pair's_order": {"agree": 15, "disagree": 0}}, "RPBE against r²SCAN+rVV10": {"on_each_member's_sign": {"agree": 6, "disagree": 0}, "on_each_pair's_order": {"agree": 15, "disagree": 0}, "mean_difference": -0.01, "mean_absolute_difference_as_percent_of_the_mean_size": 0.6, "mean_absolute_difference_in_changes_between_members_as_percent_of_their_mean_size": 0.6}, "rev-vdW-DF2 against r²SCAN+rVV10": {"on_each_member's_sign": {"agree": 6, "disagree": 0}, "on_each_pair's_order": {"agree": 15, "disagree": 0}, "mean_difference": -0.127, "mean_absolute_difference_as_percent_of_the_mean_size": 7.3, "mean_absolute_difference_in_changes_between_members_as_percent_of_their_mean_size": 8.1}, "HSE06 against r²SCAN+rVV10": {"on_each_member's_sign": {"agree": 6, "disagree": 0}, "on_each_pair's_order": {"agree": 15, "disagree": 0}, "mean_difference": 0.065, "mean_absolute_difference_as_percent_of_the_mean_size": 3.8, "mean_absolute_difference_in_changes_between_members_as_percent_of_their_mean_size": 3.3}}}, {"quantity": "the energy to take off H₂O(g), in eV", "methods_and_checks": ["r²SCAN+rVV10. Each value is one local removal from the lowest structure that a search found, with ligands from within 5 Å. What stays behind was only relaxed, so a value is an upper bound, and can jump by several eV between members with the atom that was within reach and how well its hole heals. All the methods share those structures, so their agreement doesn't make such a jump a trend in etching. None has been checked against a measurement. RPBE, rev-vdW-DF2 and HSE06 are single points on the r²SCAN+rVV10 structures and lattice, and of those only rev-vdW-DF2 has dispersion. The cell keeps the untreated lattice, so a modified layer can be strained. Energies have no zero-point, thermal or spin–orbit terms, and none is a barrier."], "members": [{"member": "1.6 per nm², or 2/5 for each (1×1) cell of the unreconstructed face", "note": "Bonds cut: 3 Al–O and 2 O–H. It had none of its 2 ligands, and took 2 from other atoms.", "r²SCAN+rVV10": 2.99, "RPBE": 2.16, "rev-vdW-DF2": 2.75, "HSE06": 2.65}, {"member": "4.1 per nm², or 1 for each (1×1) cell of the unreconstructed face", "note": "Bonds cut: 3 Al–O and 1 O–H. It had 1 of its 2 ligands, and took 1 from other atoms.", "r²SCAN+rVV10": 3.21, "RPBE": 2.29, "rev-vdW-DF2": 2.94, "HSE06": 2.83}, {"member": "6.6 per nm², or 8/5 for each (1×1) cell of the unreconstructed face", "note": "Bonds cut: 3 Al–O and 1 O–H. It had 1 of its 2 ligands, and took 1 from other atoms.", "r²SCAN+rVV10": 3.02, "RPBE": 1.6, "rev-vdW-DF2": 2.66, "HSE06": 2.51}, {"member": "8.2 per nm², or 2 for each (1×1) cell of the unreconstructed face", "note": "Bonds cut: 3 Al–O and 1 O–H. It had 1 of its 2 ligands, and took 1 from other atoms.", "r²SCAN+rVV10": 2.13, "RPBE": 1.0, "rev-vdW-DF2": 1.81, "HSE06": 1.76}, {"member": "12.3 per nm², or 3 for each (1×1) cell of the unreconstructed face", "note": "Bonds cut: 3 Al–O and 1 O–H. It had 1 of its 2 ligands, and took 1 from other atoms.", "r²SCAN+rVV10": 2.21, "RPBE": 0.95, "rev-vdW-DF2": 1.86, "HSE06": 1.75}], "agreement": {"margin": 0.03, "all methods": {"on_each_member's_sign": {"agree": 5, "disagree": 0}, "on_each_pair's_order": {"agree": 8, "disagree": 1, "too_close_to_tell": 1}}, "RPBE against r²SCAN+rVV10": {"on_each_member's_sign": {"agree": 5, "disagree": 0}, "on_each_pair's_order": {"agree": 8, "disagree": 1, "too_close_to_tell": 1}, "mean_difference": -1.11, "mean_absolute_difference_as_percent_of_the_mean_size": 41.0, "mean_absolute_difference_in_changes_between_members_as_percent_of_their_mean_size": 51.2}, "rev-vdW-DF2 against r²SCAN+rVV10": {"on_each_member's_sign": {"agree": 5, "disagree": 0}, "on_each_pair's_order": {"agree": 9, "disagree": 0, "too_close_to_tell": 1}, "mean_difference": -0.308, "mean_absolute_difference_as_percent_of_the_mean_size": 11.4, "mean_absolute_difference_in_changes_between_members_as_percent_of_their_mean_size": 10.8}, "HSE06 against r²SCAN+rVV10": {"on_each_member's_sign": {"agree": 5, "disagree": 0}, "on_each_pair's_order": {"agree": 8, "disagree": 0, "too_close_to_tell": 2}, "mean_difference": -0.412, "mean_absolute_difference_as_percent_of_the_mean_size": 15.2, "mean_absolute_difference_in_changes_between_members_as_percent_of_their_mean_size": 14.5}}}, {"quantity": "the energy to take off AlCl₃(g), in eV", "methods_and_checks": ["r²SCAN+rVV10. Each value is one local removal from the lowest structure that a search found, with ligands from within 5 Å. What stays behind was only relaxed, so a value is an upper bound, and can jump by several eV between members with the atom that was within reach and how well its hole heals. All the methods share those structures, so their agreement doesn't make such a jump a trend in etching. None has been checked against a measurement. RPBE, rev-vdW-DF2 and HSE06 are single points on the r²SCAN+rVV10 structures and lattice, and of those only rev-vdW-DF2 has dispersion. The cell keeps the untreated lattice, so a modified layer can be strained. Energies have no zero-point, thermal or spin–orbit terms, and none is a barrier."], "members": [{"member": "4.1 per nm², or 1 for each (1×1) cell of the unreconstructed face", "note": "Bonds cut: 5 Al–O and 3 Al–Cl. It had none of its 3 ligands, and took 3 from other atoms.", "r²SCAN+rVV10": 6.5, "RPBE": 4.37, "rev-vdW-DF2": 6.04, "HSE06": 5.46}, {"member": "6.6 per nm², or 8/5 for each (1×1) cell of the unreconstructed face", "note": "Bonds cut: 2 Al–O and 2 Al–Cl. It had 2 of its 3 ligands, and took 1 from other atoms.", "r²SCAN+rVV10": 3.78, "RPBE": 1.93, "rev-vdW-DF2": 3.5, "HSE06": 2.79}, {"member": "8.2 per nm², or 2 for each (1×1) cell of the unreconstructed face", "note": "Bonds cut: 1 Al–O and 2 Al–Cl. It had 3 of its 3 ligands, but by the net change it left 1 of those behind, and took 1 from other atoms.", "r²SCAN+rVV10": 2.35, "RPBE": -0.13, "rev-vdW-DF2": 1.92, "HSE06": 1.31}, {"member": "12.3 per nm², or 3 for each (1×1) cell of the unreconstructed face", "note": "Bonds cut: 1 Al–O, 4 Al–Cl and 2 Cl–H. It had 3 of its 3 ligands, but by the net change it left 3 of those behind, and took 3 from other atoms.", "r²SCAN+rVV10": 2.06, "RPBE": -0.24, "rev-vdW-DF2": 1.78, "HSE06": 0.94}], "agreement": {"margin": 0.03, "all methods": {"on_each_member's_sign": {"agree": 2, "disagree": 2}, "on_each_pair's_order": {"agree": 6, "disagree": 0}}, "RPBE against r²SCAN+rVV10": {"on_each_member's_sign": {"agree": 2, "disagree": 2}, "on_each_pair's_order": {"agree": 6, "disagree": 0}, "mean_difference": -2.19, "mean_absolute_difference_as_percent_of_the_mean_size": 59.6, "mean_absolute_difference_in_changes_between_members_as_percent_of_their_mean_size": 14.0}, "rev-vdW-DF2 against r²SCAN+rVV10": {"on_each_member's_sign": {"agree": 4, "disagree": 0}, "on_each_pair's_order": {"agree": 6, "disagree": 0}, "mean_difference": -0.362, "mean_absolute_difference_as_percent_of_the_mean_size": 9.9, "mean_absolute_difference_in_changes_between_members_as_percent_of_their_mean_size": 4.7}, "HSE06 against r²SCAN+rVV10": {"on_each_member's_sign": {"agree": 4, "disagree": 0}, "on_each_pair's_order": {"agree": 6, "disagree": 0}, "mean_difference": -1.05, "mean_absolute_difference_as_percent_of_the_mean_size": 28.5, "mean_absolute_difference_in_changes_between_members_as_percent_of_their_mean_size": 2.6}}}]}